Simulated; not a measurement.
{"formula": "Ag2TaSbO6", "space_group": "Fm-3m", "property": "orbital make-up of the electronic states", "method": {"name": "r²SCAN, with Löwdin's projections of the states", "program": "our DFT code", "known_error": "In our tests on 61 crystals, our DFT code and VASP agreed within 0.05 eV on a centre and 1 point on a share nine times in ten, but another choice of orbitals often changes a share by 10 to 60% of itself, and typically moves a centre by 0.1 eV, or by 0.3 for an early metal's d and 0.7 for a metal's p."}, "notes": ["Our DFT code projects the states on free atoms' orbitals, made orthogonal by Löwdin's method, and our own script averages over energy, so counts and shares are approximate.", "A shell's centre is the mean energy of the middle 80% of its filled states, over all its element's atoms, and its marks are the means around their 10% and 90% points. Its count includes its share of the bonds, so a formally empty shell has one too.", "What a shell has below the lowest energy that is counted, as in the 2s bands of N, O and F, is left out, so its count can be short.", "Energies are from the valence-band top, and states are counted down to −12 eV, or −17 for Sb 5s. A shell may have gaps between its marks, so its centre is a mean and needn't be a level. Weight in a distant band can pull a mark far out, and the centre too.", "The shares of the highest filled and the lowest empty state are means over any states that are degenerate with them. Those within 0.3 eV can differ, since a flatter band nearby can outweigh that state.", "These states are calculated without spin–orbit coupling, which would split Sb 5p and Ta 5d.", "The remaining notes are on the crystal's structure and ground state.", "r²SCAN puts Cu's and Ag's filled d levels too high, so such a compound's gap is typically 0.8 to 1.5 eV too narrow, and can close."], "caution": "Some of these results are doubtful; see the notes after them.", "values": {"filled_shells": {"Ag 4d": {"electrons_per_atom": 10.0, "centre_eV": -1.21, "lower_mark_eV": -2.7, "upper_mark_eV": -0.3}, "Ta 5d": {"electrons_per_atom": 2.4, "centre_eV": -4.48, "lower_mark_eV": -6.7, "upper_mark_eV": -2.2}, "Sb 5s": {"electrons_per_atom": 0.6, "centre_eV": -8.85, "lower_mark_eV": -9.2, "upper_mark_eV": -7.6}, "Sb 5p": {"electrons_per_atom": 1.0, "centre_eV": -5.64, "lower_mark_eV": -6.5, "upper_mark_eV": -3.1}, "O 2p": {"electrons_per_atom": 5.0, "centre_eV": -2.87, "lower_mark_eV": -6.0, "upper_mark_eV": -0.4}}, "shares_within_0.3_eV_of_the_valence_band_top_percent": {"O 2p": 51, "Ag 4d": 47, "Ta 5d": 1, "the rest": 1}, "shares_within_0.3_eV_of_the_conduction_band_bottom_percent": {"O 2p": 4, "Sb 5s": 1, "the rest": 94}, "shares_of_the_highest_filled_state_percent": {"O 2p": 74, "Ag 4d": 26}, "shares_of_the_lowest_empty_state_percent": {"Sb 5s": 2, "O 2p": 1, "the rest": 97}}, "structure": {"cell": {"a": 7.876}, "sites": [["Ag", "8c", 0.25, 0.25, 0.25], ["Ta", "4a", 0, 0, 0], ["Sb", "4b", 0.5, 0.5, 0.5], ["O", "24e", 0.2506, 0, 0]], "relaxed_in": "r²SCAN", "starting_structure": "a calculated one from the Alexandria database"}, "ground_state": {"method": "r²SCAN", "program": "our DFT code", "energy_above_hull_meV_per_atom": 52, "magnetic_order": "none"}, "notes_on_the_results": {"notes": ["The rest of the states lies in shells that aren't named, such as most elements' outer s, or in no orbital, as between the atoms. At the conduction-band bottom it is so large that the named shells are a poor description. Most metals' empty p shells aren't projected on, so their neighbours' counts and shares take in part of that weight."]}, "run_times": {"this_property": ["Our DFT code, r²SCAN single point with density of states (10 atoms, 6×6×6 k-mesh, 12×12×12 k-mesh for the density of states): 15 s on 4 vCPUs (AMD EPYC)."]}}